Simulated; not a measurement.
{"formula": "Sc3Zn3O", "space_group": "Fd-3m", "property": "relaxed structure and formation energy", "method": {"name": "r²SCAN", "program": "dft", "known_error": "On alloys and other crystals with few anions or none in our tests, it missed measured formation enthalpies by 0.05 eV per atom and volumes by 1.5% on average. Its competing phases and elements may have used one too. Put on one zero, their energies agreed within 0.13 meV per atom in nine of ten, but about one magnetic run in fifty ended in another state."}, "notes": ["A learned potential took the relaxation's first steps, and DFT finished it. No distortion of lower symmetry was looked for, except any that an order of spins or orbitals brings, so the crystal may be unstable against one.", "The hull is built from a list of measured and predicted phases of these elements, in the same method. Most of those were relaxed by a learned potential and then loosely by DFT, which in a few left the potential's cell as it was.", "In our tests the cohesive energies of 22 transition metals missed by 0.4 eV per atom on average, and a compound carries its elements' errors in proportion.", "The states at the Fermi level are averaged over about 0.1 eV.", "A label such as Zn1 counts that element's sites, in the structure's order.", "The formation energy is relative to hcp Sc (ferromagnetic in r²SCAN, unlike the real metal; the moments lower it by about 40 meV per atom), hcp Zn and O₂ molecules.", "Our list of phases has no other structure of this formula, so none was compared."], "values": {"formation_energy_eV_per_atom": -1.237, "energy_above_hull_meV_per_atom": 0, "cohesive_energy_eV_per_atom": 4.0, "band_gap_eV": 0.0, "states_at_fermi_level_per_eV_per_atom": 0.51, "unenhanced_sommerfeld_coefficient_mJ_per_K2_per_mol_of_atoms": 1.21, "density_g_per_cm3": 5.4, "volume_Å3_per_atom": 15.26, "magnetic_order": "none", "dimensions_of_bonding": 3, "is_polar": false, "nearest_neighbours_Å": {"Sc–O": 2.24, "Zn–Zn": 2.57}, "neighbours": {"Sc": "2 O at 2.24 Å (141° apart), 6 Zn (2 at 2.86, 2 at 3.07 and 2 at 3.08 Å) and 8 Sc (4 at 3.17 and 4 at 3.18 Å)", "Zn1": "6 Zn at 2.57 Å and 6 Sc at 3.07 Å [icosahedron]", "Zn2": "6 Zn (3 at 2.57 and 3 at 2.74 Å) and 6 Sc (3 at 2.86 and 3 at 3.08 Å) [icosahedron]", "O": "6 Sc at 2.24 Å [OSc₆ octahedron]"}, "lowest_mixture_of_other_formulas": [{"formula": "ScZn", "space_group": "Pm-3m", "share_of_atoms": 0.476, "formation_energy_eV_per_atom": -0.407, "structure_is_from": "the Materials Project"}, {"formula": "ScZn2", "space_group": "P6/mmm", "share_of_atoms": 0.286, "formation_energy_eV_per_atom": -0.407, "structure_is_by_analogy": true}, {"formula": "Sc2O3", "space_group": "Ia-3", "share_of_atoms": 0.238, "formation_energy_eV_per_atom": -3.857, "structure_is_from": "the Materials Project"}], "energy_above_that_mixture_meV_per_atom": -8}, "structure": {"origin_choice": 2, "cell": {"a": 11.955}, "sites": [["Sc", "48f", 0.4367, 0.125, 0.125], ["Zn", "16c", 0, 0, 0], ["Zn", "32e", 0.2061, 0.2061, 0.2061], ["O", "16d", 0.5, 0.5, 0.5]], "relaxed_in": "r²SCAN", "before_relaxation": {"source": "a calculated one from the Alexandria database", "space_group": "Fd-3m", "origin_choice": 2, "cell": {"a": 12.064}, "sites": [["Sc", "48f", 0.4375, 0.125, 0.125], ["Zn", "16c", 0, 0, 0], ["Zn", "32e", 0.2071, 0.2071, 0.2071], ["O", "16d", 0.5, 0.5, 0.5]]}}, "notes_on_the_results": {"notes": ["No lower state came from starting with parallel or opposed spins."]}, "run_times": {"relaxation_and_ground_state": ["The learned potential PET-MAD, first guess at the structure, which DFT may not use (28 atoms): 10 s on 4 vCPUs (AMD EPYC).", "r²SCAN single point, 3 runs (28 atoms): from 14 s (5×5×5 k-mesh, light settings) to 30 s (3×3×3 k-mesh, spin-polarised) on 4 vCPUs (AMD EPYC), summing to 58 s.", "r²SCAN single point, 10 runs: from 10 s (28 atoms, 6×6×6 k-mesh) to 94 s (56 atoms, 64 k-points, spin-polarised, light settings) on 16 vCPUs (AMD EPYC), summing to 6.4 min.", "r²SCAN relaxation (28 atoms, 5×5×5 k-mesh, 4 steps): 9 s on 16 vCPUs (AMD EPYC).", "r²SCAN single point with band energies (28 atoms, 5×5×5 k-mesh, bands at 29 k-points): 14 s on 16 vCPUs (AMD EPYC).", "Together these used 1.9 vCPU-hours."]}}